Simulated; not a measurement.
{"formula": "GdNiSn", "space_group": "Pnma", "property": "altermagnetism and spin splitting", "method": {"name": "r²SCAN", "program": "dft", "known_error": "Its classing of a given order agreed with a second analysis for all 137 antiferromagnets in our tests, so it is as sure as the calculated order and structure."}, "notes": ["The values leave out spin–orbit coupling.", "The remaining notes are on the crystal's structure and ground state.", "r²SCAN can choose the wrong magnetic order in a metal."], "caution": "The crystal's structure or ground state is in some doubt; see the notes after the results.", "values": {"is_altermagnet": false, "largest_spin_moment_within_a_sphere_μB": 7.12, "best_other_order_less_best_altermagnet_meV_per_magnetic_atom": -6.5}, "structure": {"cell": {"a": 7.243, "b": 4.476, "c": 7.641}, "sites": [["Gd", "4c", -0.0157, 0.25, 0.1994], ["Ni", "4c", 0.1975, 0.25, 0.5856], ["Sn", "4c", 0.3137, 0.25, 0.9129]], "relaxed_in": "r²SCAN", "starting_structure": "a measured one from the Crystallography Open Database"}, "ground_state": {"method": "r²SCAN", "program": "dft", "energy_above_hull_meV_per_atom": 0, "magnetic_order": "antiferromagnetic"}, "notes_on_the_results": {"notes": ["In the calculated order, spins are opposed in half of the Gd–Gd pairs at 3.70 Å and in none at 3.79 Å. The real crystal's pattern can be another.", "It isn't an altermagnet, since a translation takes one spin's atoms to the other's, which makes the two spins' bands the same at every k-point. Of the orders that were searched, the best altermagnet lies 6.5 meV per Gd higher. That compares the best order of each sort on the structure and k-points of the search's rougher runs, and so leaves out what each gains by relaxing.", "The remaining notes are on the crystal's structure and ground state.", "Learned potentials relaxed some other structures of this formula and put them higher, and DFT didn't calculate them, so one may still be lower."]}}